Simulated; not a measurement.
{"formula": "Nb6FeRu5", "space_group": "C2/m", "property": "altermagnetism and spin splitting", "method": {"name": "r²SCAN", "program": "dft", "known_error": "Its classing of a given order agreed with a second analysis for all 137 antiferromagnets in our tests, so it is as sure as the calculated order and structure."}, "notes": ["In the calculated order, spins are opposed in all of the Fe–Fe pairs at 4.43 Å and in none at 6.28 Å. The real crystal's pattern can be another.", "The remaining notes are on the crystal's structure and ground state.", "The crystal's structure is within 0.1 Å of space group Immm.", "r²SCAN puts the magnetic metals Cr, Fe and Co too low in energy beside many of their compounds, so one that has been made can seem unstable, most of all where that element is among its competing phases.", "r²SCAN can give a metal moments that are too large, or that the real one lacks, and can choose the wrong order."], "caution": "The crystal's structure or ground state is in some doubt; see the notes after the results.", "structure": {"cell": {"a": 14.159, "b": 6.275, "c": 4.429, "beta": 107.91}, "sites": [["Nb", "4g", 0, 0.2377, 0], ["Nb", "8j", 0.1611, 0.2439, 0.6627], ["Fe", "2c", 0, 0, 0.5], ["Ru", "2d", 0, 0.5, 0.5], ["Ru", "4i", 0.1773, 0, 0.1809], ["Ru", "4i", 0.3337, 0, 0.8332]], "relaxed_in": "r²SCAN", "starting_structure": "a calculated one from the Alexandria database"}, "values": {"is_altermagnet": false, "largest_spin_moment_within_a_sphere_μB": 2.28}, "ground_state": {"method": "r²SCAN", "program": "dft", "energy_above_hull_meV_per_atom": 65, "magnetic_order": "antiferromagnetic", "kind_of_order_is_decided_in_this_method": false}, "notes_on_the_results": {"notes": ["It isn't an altermagnet, since a translation takes one spin's atoms to the other's, which makes the two spins' bands the same at every k-point. None of the orders that were searched is one.", "The remaining notes are on the crystal's structure and ground state.", "The magnetic order is undecided, since the lowest states are too close to rank with confidence."]}}